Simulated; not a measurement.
{"formula": "TiRuP", "space_group": "Pnma", "property": "plasma frequency and Fermi velocity", "method": {"name": "r²SCAN", "program": "The DFT code and BoltzTraP2 26.3.1", "known_error": "In our tests on 28 metals, its plasma frequencies missed the measured ones by 13% in the median and were mostly too high, most of all in the magnets Fe and FeSn, at 1.7 and 2.6 times the measured."}, "notes": ["BoltzTraP2 interpolated the bands from 216 irreducible k-points. The sums over the Fermi surface are at 300 K, without spin–orbit coupling. The plasma frequency is Drude's, unscreened. All electrons are taken to have one mean free path λ, which isn't calculated. Correlations that make electrons heavier are left out."], "structure": {"cell": {"a": 6.168, "b": 3.755, "c": 7.092}, "sites": [["Ti", "4c", 0.0255, 0.25, 0.1783], ["Ru", "4c", 0.1547, 0.25, 0.5599], ["P", "4c", 0.2701, 0.25, 0.8747]], "relaxed_in": "r²SCAN", "starting_structure": "a calculated one from the Alexandria database"}, "values": {"plasma_frequency_eV": 2.68, "rms_fermi_velocity_1e5_m_per_s": 2.25, "resistivity_times_mean_free_path_1e-16_ohm_m2": 16.6, "lowest_plasma_frequency_eV": 2.37, "highest_plasma_frequency_eV": 3.02, "resistivity_times_mean_free_path_along_best_axis_1e-16_ohm_m2": 13.7, "resistivity_times_mean_free_path_along_worst_axis_1e-16_ohm_m2": 20.7}, "ground_state": {"method": "r²SCAN", "program": "dft", "energy_above_hull_meV_per_atom": 0, "magnetic_order": "none"}, "notes_on_the_results": {"notes": ["The plasma frequency is 3.02 eV along c, 2.59 along b and 2.37 along a, with a root mean square of 2.68. On their own k-mesh, these sums have 0.74 states per eV and atom at the Fermi level.", "The resistivity times λ is 13.7 × 10⁻¹⁶ Ω m² along c, 16.7 along b and 20.7 along a, with a harmonic mean of 16.6."]}, "run_times": {"this_property": ["r²SCAN single point with band energies, 3 runs (12 atoms, 280 k-points): from 9 s (bands at 90 k-points) to 17 s (bands at 320 k-points) on 16 vCPUs (AMD EPYC), summing to 37 s.", "BoltzTraP2, band interpolation and Boltzmann transport, 2 runs (12 atoms, 6 bands): 3 s (90 irreducible k-points) and 3 s (216 irreducible k-points) on 4 vCPUs (AMD EPYC).", "Together these used 10 vCPU-minutes."]}}